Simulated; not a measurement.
{"material": "amorphous SiO₂/largely crystalline HfO₂ with an oxide layer of 50% Ge and 50% Pm", "family": "dipole layers between amorphous silica and largely crystalline hafnia", "design": {"dopant": "Pm", "codopant": "Ge", "share": 50}, "added_cations_1e14_per_cm2": {"Ge": 3.63, "Pm": 3.63}, "method": "Learned potentials made this structure. NEP89 quenched the two films, and PET-MAD relaxed them, and then, with every mass set to 25 u, melted the middle of the stack at 5000 K, held it at 3200 K for 4.5 ps, cooled it to 1400 K in 9 ps and then to 100 K, and relaxed it. r²SCAN in our DFT code at 500 eV (PAW, Γ point, dipole correction) then relaxed it for up to 12 steps, towards 0.12 eV/Å. Atoms tagged 0 stayed where the potentials put them, and those tagged 2 moved as one body. The undoped stacks' and crystalline oxides' values were calculated beforehand in our DFT code, with the same PAW files. A threshold shift is the vacuum step of a blank, which is the same stack with a layer of HfO₂, less this stack's. The learned potential is poor for open 4f shells, so it melted La in place of Pm, and only the DFT relaxation tells the two apart. There Pm is trivalent, with its 4f electrons held in the core, so their levels are left out of the gap.", "check_against_measurements": "This method missed its check: for six elements, differences between mean shifts were 0.32 V off, where 0.25 was allowed and predicting no change gives 0.44. That supports a large change's direction, and not its size. The other quantities are unchecked. No measured shift was compared for Ge. No measured shift was compared for Pm.", "limits": "There is no silicon channel, gate metal or fixed charge, and the layer was put at the interface by hand. The potentials have no explicit long-range electrostatics. PET-MAD's energies favour large dipoles more than r²SCAN's do, so it probably exaggerates differences between layers. The slab's free faces can set its gap. The melt's height is fixed by an assumed volume for each oxide, which the added thickness mostly repeats.", "note": "This is one small glass. Its step scatters from glass to glass by 0.6 to 1.2 V, depending on the layer, so only the mean of many is a prediction. A state's shares are as our DFT code divides it among the atoms, and another division would give other shares.", "caution": "Some of these results are doubtful; see the notes after them.", "zero_of_the_shifts": "The blank only adds HfO₂ to HfO₂, which should shift nothing, yet its vacuum step lies 0.26 ± 0.05 V from that of the stack with no layer, for an unknown cause. So the zero of these shifts is unsure by about that much, and those from the blank were mostly more negative than the measured ones. This layer's mean shift is negative from the blank and positive from the stack with no layer, so the calculation doesn't show which way it moves a threshold.", "threshold_shift_of_all_cells_V": {"mean": -0.233, "standard_error": 0.072, "cells": 126, "mean_from_the_stack_with_no_layer": 0.036}, "r2SCAN": {"vacuum_step_hafnia_less_silica_eV": -1.995, "slab_gap_eV": 3.961, "highest_filled_state_shares": {"O": 0.95, "Si": 0.03, "Hf": 0.0, "Ge": 0.0, "Pm": 0.03}, "lowest_empty_state_shares": {"O": 0.4, "Si": 0.0, "Hf": 0.59, "Ge": 0.0, "Pm": 0.0}, "threshold_shift_V": 1.019, "largest_force_left_eV_per_angstrom": 0.575, "dopants": {"Ge": {"effective_coordination_number": 4.21, "oxygen_bond_angstrom": 1.767, "share_of_its_oxygens_on_Si": 0.4, "share_of_its_oxygens_on_Hf": 0.4}, "Pm": {"effective_coordination_number": 4.87, "oxygen_bond_angstrom": 2.328, "share_of_its_oxygens_on_Si": 0.44, "share_of_its_oxygens_on_Hf": 0.5}}, "Si_O_Si_bridges": 42, "oxygens_on_one_Si": 12, "O_O_bonds": 0}, "structure_from_the_learned_potentials": {"cell_angstrom": [10.5, 10.5, 29.0], "elements": "O O O O O O Si O Si Si Si O O O O O Si Si Si O O O O O O Si Si Si O O O Si O O O O Si O O O O Si O O O O Si Si O O Si Si O O Si O O O O O Si Si Si Si O O O Si O O O Si O O Hf O O Hf O Hf O O O Hf O Hf O O O O Hf O Hf Hf Hf Hf O O O O O O Hf O O O Hf O Hf O O O O Hf O O Hf Hf O O O Hf O O Hf O Hf O O O Hf Hf O O O Hf Hf O O O O Hf O O O Ge Ge Pm O O Ge O O O Pm Pm O Pm O O Ge O O O O O", "tags": "1011100110110100010100100110001000010111100100001000111100111110010101012111221222212211122121112112112221111211222212122112211221112212211122211111111111111111111111", "positions_angstrom": [[7.874, 2.573, 9.757], [5.072, 6.774, 6.31], [5.392, 6.442, 9.89], [7.714, 4.716, 11.296], [1.244, 4.051, 11.842], [7.881, 7.636, 5.973], [1.552, 8.604, 6.316], [6.447, 8.552, 10.76], [4.531, 5.148, 9.487], [4.148, 9.952, 6.148], [7.186, 9.962, 11.04], [3.39, 4.926, 10.608], [2.979, 3.093, 6.218], [1.894, 6.416, 12.359], [3.766, 5.393, 8.04], [9.77, 1.144, 8.405], [4.413, 2.364, 6.449], [0.467, 6.652, 13.136], [8.202, 1.289, 8.809], [2.048, 2.822, 14.339], [1.189, 4.68, 7.799], [5.832, 3.13, 6.141], [1.672, 1.534, 11.99], [2.469, 7.542, 7.18], [9.342, 5.638, 5.252], [1.941, 5.374, 11.131], [5.139, 10.25, 13.108], [9.357, 4.074, 5.699], [6.7, 7.83, 8.165], [0.802, 9.751, 7.179], [1.229, 6.19, 9.883], [0.252, 5.694, 8.66], [4.373, 0.968, 5.601], [9.897, 6.681, 7.66], [2.63, 5.498, 5.717], [8.152, 6.886, 9.992], [3.447, 0.871, 8.602], [0.527, 0.157, 14.512], [0.635, 9.923, 9.794], [5.629, 3.949, 9.676], [9.714, 6.173, 12.024], [7.42, 2.819, 6.421], [1.883, 1.278, 8.419], [4.024, 2.457, 12.354], [0.444, 3.66, 5.611], [4.423, 2.023, 8.037], [1.805, 4.212, 6.343], [0.62, 0.262, 8.418], [5.935, 0.176, 11.775], [3.784, 10.035, 7.741], [9.432, 7.019, 6.12], [6.34, 7.835, 6.587], [0.354, 8.19, 13.409], [9.688, 4.869, 9.578], [6.655, 7.408, 9.695], [5.509, 0.914, 14.169], [8.34, 2.939, 5.013], [7.462, 1.465, 7.354], [10.19, 2.588, 13.497], [3.626, 0.778, 10.212], [3.198, 2.999, 15.571], [8.883, 5.671, 10.709], [1.247, 2.842, 12.93], [3.541, 6.37, 6.765], [8.438, 3.956, 7.097], [7.537, 0.031, 9.55], [2.795, 9.296, 5.443], [6.844, 3.442, 10.653], [5.598, 9.187, 6.023], [8.477, 9.956, 11.952], [0.24, 7.899, 5.576], [3.285, 1.19, 11.736], [7.755, 3.088, 21.969], [3.572, 6.545, 18.281], [2.34, 6.704, 19.893], [0.128, 5.708, 14.385], [7.755, 10.089, 21.97], [3.917, 1.334, 22.466], [8.988, 1.341, 20.291], [1.251, 6.583, 23.561], [7.799, 1.336, 23.926], [10.283, 6.585, 22.167], [10.282, 3.085, 22.169], [7.682, 3.147, 19.887], [2.546, 4.834, 23.937], [1.252, 3.083, 23.562], [3.69, 8.35, 20.255], [8.619, 8.413, 20.233], [8.918, 4.813, 20.332], [7.798, 4.836, 23.924], [6.506, 3.083, 23.556], [3.494, 10.033, 18.195], [9.169, 4.834, 22.454], [2.515, 2.954, 19.886], [4.92, 4.963, 18.562], [7.656, 10.28, 19.85], [0.105, 1.334, 23.982], [8.928, 4.264, 15.925], [6.962, 3.282, 14.399], [5.359, 1.333, 23.987], [5.416, 8.79, 13.7], [7.467, 9.067, 15.769], [1.252, 10.083, 23.562], [0.105, 4.835, 23.983], [2.505, 6.587, 21.98], [6.367, 4.667, 19.929], [7.419, 3.1, 16.343], [0.81, 10.278, 18.217], [4.824, 1.154, 18.312], [10.281, 10.084, 22.171], [8.699, 10.299, 18.012], [6.388, 1.196, 16.922], [5.03, 10.084, 22.174], [6.506, 6.583, 23.555], [2.546, 1.337, 23.938], [5.358, 8.333, 23.987], [4.741, 8.26, 18.352], [9.169, 1.334, 22.454], [4.792, 8.367, 16.343], [2.504, 3.088, 21.979], [7.756, 6.588, 21.969], [7.847, 6.463, 19.731], [4.139, 3.044, 18.633], [2.546, 8.336, 23.936], [3.918, 8.334, 22.464], [1.111, 8.42, 20.03], [10.396, 8.132, 18.35], [5.359, 4.834, 23.987], [7.798, 8.335, 23.924], [6.135, 4.26, 17.22], [2.205, 10.125, 19.847], [10.374, 1.658, 18.525], [0.104, 8.333, 23.984], [5.03, 3.084, 22.174], [8.872, 6.854, 18.115], [6.506, 10.083, 23.556], [9.169, 8.334, 22.454], [0.932, 8.034, 16.726], [6.42, 1.548, 19.68], [6.09, 6.864, 18.799], [5.03, 6.583, 22.172], [3.917, 4.833, 22.466], [2.504, 10.09, 21.98], [3.376, 4.868, 20.293], [0.967, 3.374, 18.733], [7.698, 0.058, 16.56], [5.483, 2.588, 13.521], [8.238, 5.178, 13.93], [0.357, 2.056, 16.539], [6.035, 9.733, 18.828], [10.201, 1.582, 14.996], [3.541, 10.361, 12.688], [8.504, 1.254, 15.503], [8.594, 2.738, 18.139], [0.569, 5.009, 16.736], [2.076, 9.922, 16.078], [6.728, 6.586, 14.806], [0.197, 9.924, 12.01], [3.708, 1.183, 20.247], [6.453, 2.744, 12.012], [6.084, 8.109, 15.168], [0.804, 6.278, 18.789], [3.433, 1.593, 16.443], [4.53, 3.431, 14.766], [2.691, 4.23, 16.474], [1.19, 1.349, 20.142]]}, "structure_after_r2SCAN": {"cell_angstrom": [10.5, 10.5, 29.0], "elements": "O O O O O O Si O Si Si Si O O O O O Si Si Si O O O O O O Si Si Si O O O Si O O O O Si O O O O Si O O O O Si Si O O Si Si O O Si O O O O O Si Si Si Si O O O Si O O O Si O O Hf O O Hf O Hf O O O Hf O Hf O O O O Hf O Hf Hf Hf Hf O O O O O O Hf O O O Hf O Hf O O O O Hf O O Hf Hf O O O Hf O O Hf O Hf O O O Hf Hf O O O Hf Hf O O O O Hf O O O Ge Ge Pm O O Ge O O O Pm Pm O Pm O O Ge O O O O O", "tags": "1011100110110100010100100110001000010111100100001000111100111110010101012111221222212211122121112112112221111211222212122112211221112212211122211111111111111111111111", "positions_angstrom": [[7.88, 2.584, 9.717], [5.072, 6.774, 6.31], [5.202, 6.637, 9.92], [7.809, 4.517, 11.411], [1.099, 4.055, 11.662], [7.881, 7.636, 5.973], [1.552, 8.604, 6.316], [6.852, 8.401, 10.858], [4.515, 5.238, 9.491], [4.148, 9.952, 6.148], [7.192, 9.981, 11.017], [3.374, 4.904, 10.592], [2.979, 3.093, 6.218], [1.849, 6.34, 12.359], [3.766, 5.393, 8.04], [9.77, 1.144, 8.405], [4.413, 2.364, 6.449], [0.418, 6.671, 13.079], [8.202, 1.289, 8.809], [1.743, 3.007, 14.209], [1.189, 4.68, 7.799], [5.832, 3.13, 6.141], [1.406, 1.528, 11.936], [2.469, 7.542, 7.18], [9.342, 5.638, 5.252], [1.912, 5.367, 11.07], [4.931, 10.212, 12.877], [9.357, 4.074, 5.699], [6.7, 7.83, 8.165], [0.802, 9.751, 7.179], [1.24, 6.249, 9.846], [0.252, 5.694, 8.66], [4.373, 0.968, 5.601], [9.897, 6.681, 7.66], [2.63, 5.498, 5.717], [7.967, 6.464, 9.785], [3.447, 0.871, 8.602], [-0.006, 0.24, 14.289], [0.601, 9.93, 9.806], [5.741, 4.165, 9.592], [9.63, 6.32, 11.938], [7.42, 2.819, 6.421], [1.883, 1.278, 8.419], [3.709, 2.547, 12.298], [0.444, 3.66, 5.611], [4.423, 2.023, 8.037], [1.805, 4.212, 6.343], [0.62, 0.262, 8.418], [5.736, -0.008, 11.514], [3.784, 10.035, 7.741], [9.432, 7.019, 6.12], [6.34, 7.835, 6.587], [0.49, 8.232, 13.411], [9.785, 4.784, 9.608], [6.628, 7.353, 9.678], [5.411, 0.894, 13.878], [8.34, 2.939, 5.013], [7.462, 1.465, 7.354], [9.891, 2.728, 13.285], [3.539, 0.83, 10.206], [2.893, 2.989, 15.411], [8.873, 5.531, 10.691], [0.973, 2.906, 12.794], [3.541, 6.37, 6.765], [8.438, 3.956, 7.097], [7.54, 0.014, 9.518], [2.795, 9.296, 5.443], [6.816, 3.424, 10.586], [5.598, 9.187, 6.023], [8.425, 10.234, 11.993], [0.24, 7.899, 5.576], [3.036, 1.247, 11.67], [6.968, 3.006, 21.572], [2.711, 6.549, 17.835], [1.564, 6.636, 19.5], [-0.04, 5.692, 14.261], [6.968, 10.008, 21.573], [3.13, 1.253, 22.07], [8.266, 1.267, 19.919], [0.464, 6.502, 23.165], [7.012, 1.255, 23.53], [9.496, 6.504, 21.771], [9.495, 3.004, 21.773], [6.889, 3.082, 19.505], [1.759, 4.752, 23.541], [0.465, 3.002, 23.165], [2.896, 8.29, 19.874], [7.874, 8.329, 19.833], [8.13, 4.728, 19.97], [7.012, 4.754, 23.528], [5.719, 3.001, 23.16], [2.714, 9.875, 17.719], [8.382, 4.753, 22.057], [1.849, 2.856, 19.502], [4.08, 4.902, 18.029], [6.919, 10.226, 19.444], [-0.682, 1.252, 23.586], [8.484, 4.332, 15.721], [6.659, 3.52, 13.992], [4.572, 1.251, 23.591], [5.09, 8.73, 13.424], [6.934, 9.143, 15.517], [0.465, 10.001, 23.166], [-0.682, 4.754, 23.587], [1.718, 6.506, 21.584], [5.57, 4.556, 19.493], [6.813, 3.292, 16.015], [0.056, 10.193, 17.758], [4.132, 1.034, 17.932], [9.494, 10.002, 21.774], [7.986, 10.422, 17.663], [5.764, 1.349, 16.593], [4.243, 10.002, 21.778], [5.718, 6.501, 23.159], [1.759, 1.256, 23.542], [4.571, 8.251, 23.59], [3.992, 8.192, 17.939], [8.382, 1.253, 22.058], [4.325, 8.088, 15.978], [1.717, 3.007, 21.582], [6.969, 6.506, 21.572], [6.982, 6.329, 19.383], [3.588, 2.94, 18.396], [1.76, 8.255, 23.539], [3.131, 8.252, 22.068], [0.319, 8.325, 19.63], [9.521, 7.942, 18.034], [4.572, 4.752, 23.59], [7.011, 8.254, 23.527], [5.573, 4.511, 16.851], [1.442, 10.014, 19.407], [9.647, 1.59, 18.167], [-0.683, 8.251, 23.587], [4.243, 3.002, 21.778], [7.972, 6.754, 17.764], [5.719, 10.001, 23.16], [8.382, 8.252, 22.057], [0.02, 7.82, 16.379], [5.704, 1.424, 19.37], [5.191, 6.795, 18.608], [4.243, 6.501, 21.776], [3.13, 4.752, 22.069], [1.717, 10.008, 21.583], [2.598, 4.812, 19.875], [0.318, 3.338, 18.391], [7.042, 0.214, 16.171], [5.256, 2.594, 13.291], [8.095, 5.296, 13.762], [-0.216, 2.216, 16.249], [5.306, 9.683, 18.359], [9.655, 1.681, 14.727], [3.318, 10.421, 12.582], [7.948, 1.381, 15.164], [7.886, 2.744, 17.788], [0.143, 4.83, 16.507], [1.201, 9.52, 15.739], [6.525, 6.602, 14.498], [0.08, 9.949, 11.954], [2.951, 1.025, 19.828], [6.131, 2.576, 11.709], [5.701, 8.022, 14.892], [-0.017, 6.138, 18.444], [2.903, 1.553, 16.217], [4.351, 3.218, 14.737], [2.531, 4.27, 16.372], [0.46, 1.262, 19.721]]}, "notes_on_the_results": {"known_limit": "Where our DFT code holds a lanthanide's 4f shell in the core, it uses pslibrary's PAW files with an added f projector. That projector was set by agreement with VASP, so a repeat in VASP isn't wholly independent. "}, "run_times": ["melt and quench of 2 cells with the learned potential PET-MAD, 64 runs (166 atoms): 2,229 to 7,440 s each on 4 vCPUs (AMD EPYC, Intel Xeon).", "r²SCAN relaxation in our DFT code, 127 runs (166 atoms): 146 to 2,264 s each on 16 vCPUs (AMD EPYC, Intel Xeon).", "HSE06 single point in our DFT code, 4 runs (166 atoms): 524 to 1,050 s each on 16 vCPUs (AMD EPYC, Intel Xeon)."]}